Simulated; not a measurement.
{"formula": "Ba3LaRu2O9", "space_group": "P6_3/mmc", "property": "refractive index and optical absorption", "method": {"name": "r²SCAN by independent particles, moved to HSE06's gap, without excitons, local fields, phonons or spin–orbit coupling", "program": "dft", "known_error": "We have no test on magnets, and in our tests on 54 other crystals with direct gaps over 1.2 eV, it missed the refractive index measured below the gap by 3% on average."}, "notes": ["The onsets share the error of HSE06's gap. In our one test on a magnet of a 4d or 5d metal HSE06's gap was about 2 eV wider than the measured one, and in 44 magnetic insulators of 3d metals it missed by 0.7 eV on average.", "The remaining notes are on the crystal's structure and ground state.", "r²SCAN can choose the wrong magnetic order, or give one to a crystal that really has none."], "caution": "Some of these results are doubtful; see the notes after them.", "structure": {"cell": {"a": 5.959, "c": 15.134}, "sites": [["Ba", "2b", 0, 0, 0.25], ["Ba", "4f", "1/3", "2/3", 0.1121], ["La", "2a", 0, 0, 0], ["Ru", "4f", "1/3", "2/3", 0.6654], ["O", "6h", 0.5102, 0.0204, 0.25], ["O", "12k", 0.1777, 0.3554, 0.5965]], "relaxed_in": "r²SCAN", "starting_structure": "a calculated one from the Materials Project"}, "values": {"refractive_index_at_long_wavelengths": 2.37, "electronic_permittivity": 5.62, "refractive_index_at_589_nm": 2.33, "refractive_index_at_589_nm_by_polarisation": {"across c": 2.11, "along c": 2.73}, "birefringence_at_long_wavelengths": 0.257, "birefringence_at_589_nm": 0.629, "abbe_number": null, "onset_of_direct_absorption_at_1_per_μm_eV": 1.77, "onset_above_band_gap_eV": 0.28, "onset_of_direct_absorption_at_10_per_μm_eV": 1.97, "direct_absorption_at_589_nm_per_μm": 7.6, "efficiency_of_an_ideal_solar_cell_0.5_μm_thick_by_direct_absorption_percent": 20.0}, "ground_state": {"method": "r²SCAN", "program": "dft", "energy_above_hull_meV_per_atom": 0, "magnetic_order": "antiferromagnetic"}, "notes_on_the_results": {"notes": ["Every transition is moved up by 0.99 eV, which makes the least direct gap 1.66 eV, as in HSE06. The band gap in HSE06 is 1.49 eV, and without phonons nothing is absorbed between the two.", "The transition across r²SCAN's least direct gap is forbidden or nearly so: its Kane energy 2|p|²/m is under 0.01 eV. The first transition at that point whose mean Kane energy is 1 eV or more lies 2.66 eV higher.", "The polarisations' onsets lie close together: their spread, from where one reaches 1 per μm to where all do, is 0.08 eV.", "Up to 9 eV, the mean ε₂, smoothed, has 5 peaks, of which the lowest in energy and the most prominent are 2.1 at 2.0 eV, 5.5 at 2.7 eV, 6.9 at 6.6 eV and 7.3 at 7.9 eV.", "Light of 589 nm lies above the direct gap, so the index there is the real part of a complex one, which we haven't tested and which can change fast with the wavelength. The mean index rises by 0.6138 from 656 to 486 nm, for an Abbe number of 2.2, which doesn't count, since the crystal absorbs at or near those wavelengths.", "Sunlight (AM1.5G) offers 29.2 mA/cm² above the band gap of 1.49 eV, of which a film 500 nm thick on a mirror, with no reflection at its front, absorbs 18.4 by direct transitions. With only the radiative loss of a perfect absorber with that gap, a film's efficiency would be 20.0%. That is as uncertain as the absorption near the edge.", "The shift exceeds the gap that it corrects, so the strength of the absorption near the edge is uncertain. Where that absorption is strong, the index is uncertain too, even at long wavelengths. In a magnet one shift for all transitions is crude, and those within an ion's own shell, which colour many such crystals, are missing. Its magnetic order, with its orbitals, has less symmetry than the given structure, and so adds to any difference between polarisations. Domains, or warmth, would average that part out. r²SCAN misplaces the f levels of La, so the transitions from or to them are unreliable.", "The order of its spins splits polarisations that the given structure makes alike, so the spread of the onsets is unsure, and the birefringence may owe something to that order.", "The remaining notes are on the crystal's structure and ground state.", "Without a U, the gap in r²SCAN of a compound with moments on an open d shell can be several times too narrow.", "The ground state leaves out spin–orbit coupling, which is strong on Ru, and can change or remove the moments, and with them the order and any gap."]}, "run_times": {"this_property": ["HSE06 single point with band energies (60 atoms, 6 k-points, bands at 3 k-points, spin-polarised): 3.9 min on 32 vCPUs (Intel Xeon).", "r²SCAN single point with independent-particle optics (60 atoms, 72 k-points, 339 empty bands, spin-polarised): 84 min on 32 vCPUs (AMD EPYC).", "r²SCAN single point with independent-particle optics (60 atoms, 72 k-points, 1 k-point for the optics, 226 empty bands, spin-polarised): 4.2 min on 16 vCPUs (AMD EPYC).", "Together these used 48 vCPU-hours."]}}